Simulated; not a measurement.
{"formula": "Hg3CdSe4", "space_group": "Pmn2_1", "property": "relaxed structure and formation energy", "method": {"name": "r²SCAN+rVV10", "program": "dft", "known_error": "On compounds with a large volume per atom in our tests, it missed measured formation enthalpies by 0.06 eV per atom and volumes by 1.7% on average. Its competing phases and elements may have used one too. Put on one zero, their energies agreed within 0.13 meV per atom in nine of ten, but about one magnetic run in fifty ended in another state."}, "notes": ["A learned potential took the relaxation's first steps, and DFT finished it. No distortion of lower symmetry was looked for, except any that an order of spins or orbitals brings, so the crystal may be unstable against one.", "The values with spin–orbit coupling rest on a further run, with no atom moved. All the others leave it out.", "The hull is built from a list of measured and predicted phases of these elements, in the same method. Most of those were relaxed by a learned potential and then loosely by DFT, which in a few left the potential's cell as it was.", "A label such as Hg1 counts that element's sites, in the structure's order.", "The formation energy is relative to solid Hg, hcp Cd and trigonal Se."], "caution": "Some of these results are doubtful; see the notes after them.", "structure": {"cell": {"a": 8.668, "b": 7.508, "c": 7.099}, "sites": [["Hg", "2a", 0, 0.1659, 0], ["Hg", "4b", 0.2498, 0.333, 0.4986], ["Cd", "2a", 0, 0.8332, 0.5004], ["Se", "2a", 0, 0.1648, 0.6243], ["Se", "2a", 0, 0.8325, 0.1273], ["Se", "4b", 0.249, 0.6671, 0.6234]], "relaxed_in": "r²SCAN+rVV10", "before_relaxation": {"source": "a calculated one from the Alexandria database", "space_group": "Pmn2_1", "cell": {"a": 8.828, "b": 7.649, "c": 7.224}, "sites": [["Hg", "2a", 0, 0.1665, 0], ["Hg", "4b", 0.2498, 0.3325, 0.4984], ["Cd", "2a", 0, 0.8332, 0.4996], ["Se", "2a", 0, 0.1642, 0.6235], ["Se", "2a", 0, 0.8331, 0.1266], ["Se", "4b", 0.2486, 0.6669, 0.6225]]}}, "values": {"formation_energy_eV_per_atom": -0.346, "energy_above_hull_meV_per_atom": 25, "cohesive_energy_eV_per_atom": 2.14, "band_gap_eV": 0.0, "states_at_fermi_level_per_eV_per_atom": 0.004, "unenhanced_sommerfeld_coefficient_mJ_per_K2_per_mol_of_atoms": 0.008, "density_g_per_cm3": 7.4, "volume_Å3_per_atom": 28.87, "magnetic_order": "none", "formation_energy_with_spin_orbit_eV_per_atom": -0.355, "band_gap_with_spin_orbit_eV": 0.0, "states_at_fermi_level_with_spin_orbit_per_eV_per_atom": 0.0, "dimensions_of_bonding": 3, "is_polar": true, "nearest_neighbours_Å": {"Cd–Se": 2.64, "Hg–Se": 2.66}, "neighbours": {"Hg1": "4 Se (3 at 2.66 and 1 at 2.67 Å) [HgSe₄ tetrahedron]", "Hg2": "4 Se at 2.66 Å [HgSe₄ tetrahedron]", "Cd": "4 Se (3 at 2.64 and 1 at 2.65 Å) [CdSe₄ tetrahedron]", "Se1": "1 Cd at 2.64 Å and 3 Hg (2 at 2.66 and 1 at 2.67 Å)", "Se2": "1 Cd at 2.65 Å and 3 Hg at 2.66 Å", "Se3": "1 Cd at 2.64 Å and 3 Hg at 2.66 Å"}, "lowest_mixture_of_other_formulas": [{"formula": "HgSe", "space_group": "P3_221", "share_of_atoms": 0.75, "formation_energy_eV_per_atom": -0.254, "structure_is_from": "the Materials Project"}, {"formula": "CdSe", "space_group": "P6_3mc", "share_of_atoms": 0.25, "formation_energy_eV_per_atom": -0.726, "structure_is_from": "the Materials Project"}], "energy_above_that_mixture_meV_per_atom": 25}, "notes_on_the_results": {"notes": ["The states at the Fermi level are averaged over about 0.1 eV. The mesh of k-points doesn't resolve so few, so they and the Sommerfeld coefficient are only rough.", "Through its 4 Se, each Hg shares corners with 8 Hg (Hg–Se–Hg 109 to 110°) and 4 Cd. Through its 4 Se, Cd shares corners with 12 Hg.", "The HgSe in the mixture lies 24 meV per atom below its usual form, which is in space group F-43m (COD 9000047).", "Another structure of this formula, one built by analogy in space group P-43m, lies 4 meV per atom below the crystal, which counts as a tie, and has nearly the same volume.", "No lower state came from starting with parallel spins.", "Any gap is under 0.05 eV, as the valence and conduction bands touch or nearly do. They are at most 0.01 eV apart.", "With spin–orbit coupling any gap is at most 0.05 eV.", "Its bands, in r²SCAN+rVV10, touch or overlap only slightly, and that functional can close a real gap."]}, "run_times": {"relaxation_and_ground_state": ["The learned potential PET-MAD, first guess at the structure, which DFT may not use (16 atoms): 10 s on 4 vCPUs (Intel Xeon).", "r²SCAN+rVV10 single point, 5 runs (16 atoms): from 40 s (72 k-points, light settings) to 2.3 min (200 k-points) on 4 vCPUs (Intel Xeon), summing to 6.5 min.", "r²SCAN+rVV10 relaxation (16 atoms, 96 k-points, 5 steps): 2.2 min on 4 vCPUs (Intel Xeon Platinum 8488C).", "r²SCAN+rVV10 single point with band energies (16 atoms, 96 k-points, bands at 116 k-points): 36 s on 16 vCPUs (AMD EPYC).", "r²SCAN+rVV10 single point with band energies (16 atoms, 96 k-points, bands at 4 k-points): 47 s on 4 vCPUs (Intel Xeon 6975P-C).", "r²SCAN+rVV10 single point with density of states (16 atoms, 54 k-points, 432-point k-mesh for the density of states): 2.3 min on 4 vCPUs (AMD EPYC 9R45).", "r²SCAN+rVV10+SOC single point with density of states (16 atoms, 54 k-points, 432-point k-mesh for the density of states): 8.4 min on 16 vCPUs (AMD EPYC).", "r²SCAN+rVV10+SOC single point with band energies (16 atoms, 54 k-points, bands at 11 k-points): 43 s on 16 vCPUs (AMD EPYC).", "Together these used 3.4 vCPU-hours."]}}